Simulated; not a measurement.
{"formula": "La2Mg3Zn2", "space_group": "C2/m", "property": "relaxed structure and formation energy", "method": {"name": "r²SCAN", "program": "dft", "known_error": "On alloys and other crystals with few anions or none in our tests, it missed measured formation enthalpies by 0.05 eV per atom and volumes by 1.5% on average. Its competing phases and elements may have used any of our builds. Put on one zero, their energies agreed within 0.13 meV per atom in nine of ten, but about one magnetic run in fifty ended in another state."}, "notes": ["A learned potential took the relaxation's first steps, and DFT finished it. No distortion of lower symmetry was looked for, except any that an order of spins or orbitals brings, so the crystal may be unstable against one.", "The hull is built from a list of measured and predicted phases of these elements, in the same method. Most of those were relaxed by a learned potential and then loosely by DFT, which in a few left the potential's cell as it was.", "The states at the Fermi level are averaged over about 0.1 eV.", "A label such as Mg1 counts that element's sites, in the structure's order.", "The formation energy is relative to double hcp La, hcp Mg and hcp Zn.", "Our list of phases has no other structure of this formula, so none was compared."], "structure": {"cell": {"a": 10.046, "b": 4.763, "c": 7.454, "beta": 95.23}, "sites": [["La", "4i", 0.3576, 0, 0.6549], ["Mg", "2a", 0, 0, 0], ["Mg", "4i", 0.3295, 0, 0.1379], ["Zn", "4i", 0.0581, 0, 0.6525]], "relaxed_in": "r²SCAN", "before_relaxation": {"source": "a calculated one from the Alexandria database", "space_group": "C2/m", "cell": {"a": 10.483, "b": 4.691, "c": 7.322, "beta": 96.53}, "sites": [["La", "4i", 0.3778, 0, 0.6462], ["Mg", "2a", 0, 0, 0], ["Mg", "4i", 0.3138, 0, 0.136], ["Zn", "4i", 0.0828, 0, 0.6578]]}}, "values": {"formation_energy_eV_per_atom": -0.21, "energy_above_hull_meV_per_atom": 53, "cohesive_energy_eV_per_atom": 2.49, "band_gap_eV": 0.0, "states_at_fermi_level_per_eV_per_atom": 0.57, "unenhanced_sommerfeld_coefficient_mJ_per_K2_per_mol_of_atoms": 1.33, "density_g_per_cm3": 4.5, "volume_Å3_per_atom": 25.37, "magnetic_order": "none", "dimensions_of_bonding": 3, "is_polar": false, "nearest_neighbours_Å": {"Zn–Zn": 2.46, "Mg–Zn": 2.71, "La–Zn": 3.01}, "neighbours": {"La": "5 Zn (1 at 3.01, 2 at 3.12 and 2 at 3.46 Å), 7 Mg at 3.37 to 3.84 Å and 3 La at 3.84 Å", "Mg1": "2 Zn at 2.71 Å (180° apart), 6 Mg (4 at 3.16 and 2 at 3.38 Å) and 4 La at 3.70 Å [cuboctahedron]", "Mg2": "2 Zn at 3.01 Å, 5 Mg (2 at 3.16, 1 at 3.38 and 2 at 3.44 Å) and 5 La at 3.37 to 3.84 Å", "Zn": "1 Zn at 2.46 Å, 3 Mg (1 at 2.71 and 2 at 3.01 Å) and 5 La (1 at 3.01, 2 at 3.12 and 2 at 3.46 Å)"}, "lowest_mixture_of_other_formulas": [{"formula": "LaMgZn", "space_group": "P-62m", "share_of_atoms": 0.429, "formation_energy_eV_per_atom": -0.284, "structure_is_by_analogy": true}, {"formula": "LaMg3", "space_group": "Fm-3m", "share_of_atoms": 0.286, "formation_energy_eV_per_atom": -0.152, "structure_is_from": "the Materials Project"}, {"formula": "LaMgZn2", "space_group": "Fm-3m", "share_of_atoms": 0.286, "formation_energy_eV_per_atom": -0.341, "structure_is_from": "the Materials Project"}], "energy_above_that_mixture_meV_per_atom": 53}, "notes_on_the_results": {"notes": ["No lower state came from starting with parallel or opposed spins."]}, "run_times": {"relaxation_and_ground_state": ["The learned potential PET-MAD, first guess at the structure, which DFT may not use (7 atoms): 14 s on 4 vCPUs (AMD EPYC).", "r²SCAN single point, 7 runs (7 atoms): from 8 s (192 k-points, light settings) to 30 s (200 k-points, spin-polarised, light settings) on 4 vCPUs (AMD EPYC), summing to 2.2 min.", "r²SCAN single point, 5 runs: from 9 s to 14 s (both of those: 14 atoms, 96 k-points, spin-polarised, light settings) on 16 vCPUs (AMD EPYC), summing to 53 s.", "r²SCAN relaxation, 2 runs (7 atoms, 240 k-points): 7 s (2 steps) and 28 s (spin-polarised, 9 steps) on 16 vCPUs (AMD EPYC).", "r²SCAN single point with band energies (7 atoms, 240 k-points, bands at 396 k-points): 10 s on 16 vCPUs (AMD EPYC).", "Together these used 36 vCPU-minutes."]}}